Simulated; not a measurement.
{"material": "Hf0.5Zr0.5O2 with Ga on 6.25% of the cation sites and F on 3.12% of the anion sites, stress-free", "series": ["Hf0.5Zr0.5O2 with 2 X on cation sites and 2 F on anion sites, in a cell of 32 formula units, stress-free: the element X changes", "Hf0.5Zr0.5O2 with n Ga on cation sites and n F on anion sites, in a cell of 32 formula units, stress-free: the number n changes", "Fluorite oxides with 2 Ga on cation sites and 2 F on anion sites, in a cell of 32 formula units, stress-free: the host changes"], "method": "Plane-wave PAW DFT in our DFT code, with static nuclei, in a neutral periodic cell of 32 formula units, Hf15Zr15Ga2O62F2. Structures were searched with the learned potential PET-MAD, which also proposed the steps, and relaxed on r²SCAN+rVV10's forces at the k-point (¼, ¼, ¼). Values in r²SCAN, PBEsol and LDA are each relaxed again in that functional, on its own lattice, and HSE06's are single points on the r²SCAN+rVV10 structures. Energies, gaps and charges are taken on four k-points that include Γ, after a search for lower electronic states, which also tries spin in the main method, and in the others if the gap is narrow. A gap is between the last filled and the first empty level there, a defect's included. The smooth cutoff is centred at 570 eV, or 510 eV in HSE06. The cell's edges are free and its angles held, but for the monoclinic phase's own. The polar phase's long axis is a, its polar and spacer layers alternate along b, and its polar axis is c. Space groups are those of the pure oxides. Each phase was tested for a plateau by relaxing its atoms further, towards 0.001 eV/Å, and then its cell if they moved, and any fall of over 0.5 meV per formula unit was kept. The cations are in one fixed quasi-random arrangement. Coordinations are Hoppe's effective ones, with their weighted bond lengths. PET-MAD tried each compensating vacancy or guest anion on each site in turn, separately in each stress-free phase. The search for the tetragonal phase leans against forms in which Hf and Zr lose their eighth bond, and of two searches for a sevenfold phase, one that keeps it whole is preferred to one that half collapses. Two cells' levels are lined up by the mean electrostatic potential at their O atoms. There is no vibrational, surface or interface energy.", "known_errors": ["The checks against measurements give mean differences, for r²SCAN+rVV10 unless another method is named. Our marks were set beforehand. A value's is in brackets, and changes between compositions or stresses have to be within 50% of their size, with 80% going the right way.", "The polar phase's lattice constants, against measured ones of HfO2 with Ce, Y or Zr and of ZrO2: 0.6% off on 16 values (mark 1%). This met our marks.", "The HSE06 gap, against a film of Hf0.5Zr0.5O2: 6% too high on 1 value (mark 10%). This met our marks.", "The tetragonal phase's energy over the monoclinic's at 0 K, against the heats of that change in hot HfO2 and ZrO2: 28% too high on 2 values (mark 30%); the change is 98% off. This missed our marks.", "Whether the dopants with which one lab found a high remanent polarisation (Y, La, Sr, Ba, Nd, Sm and Er) favour polar over monoclinic HfO2, at 6.25%, more than those with a low one (Al, Ga, In, Mg, Co and Ni): 42 of 42 pairs go the right way. This met our marks. The order within either group wasn't tested.", "Which way HfO2's phases move with more Y, Sr, Ba, Mg or Ce, against experiment: 5 of 6 go the right way. This met our marks. The wrong one is Mg's.", "Other dopants weren't checked, nor the effects of vacancies or strain.", "VASP's r²SCAN+rVV10 differs by 6% on 23 energies (of 36 meV per formula unit on average).", "In undoped crystals, on 33 energies (of 47 meV per formula unit on average), the differences from the RPA are 6% for r²SCAN+rVV10, 33% for r²SCAN, 13% for PBEsol, 35% for LDA and 50% for HSE06.", "A doped cell's stress-free phases are searched twice, the second time harder. So a lower form may remain.", "Another quasi-random arrangement of the dopants changed 84 energies between phases by 24% on average, and 28 meV per formula unit at most."], "doubts": ["Some of these results are doubtful; see the notes after them."], "energy_over_the_polar_phase_meV_per_formula_unit": {"monoclinic (P2₁/c)": {"r²SCAN+rVV10": -31.8, "r²SCAN": -48.3, "PBEsol": -48.1, "LDA": -35.0, "HSE06": -59.1, "methods_agree_on_the_sign": "yes"}, "antipolar orthorhombic (Pbca)": {"r²SCAN+rVV10": -3.0, "r²SCAN": 3.0, "PBEsol": -1.0, "LDA": -3.4, "HSE06": 6.8, "methods_agree_on_the_sign": "no"}, "tetragonal (P4₂/nmc)": {"r²SCAN+rVV10": 29.2, "r²SCAN": 29.9, "PBEsol": 29.0, "LDA": 22.1, "HSE06": 30.4, "methods_agree_on_the_sign": "yes"}, "non-polar orthorhombic (Pbcn)": {"r²SCAN+rVV10": 71.3, "r²SCAN": 34.4, "PBEsol": 71.5, "HSE06": 12.2, "methods_agree_on_the_sign": "yes among these, but there is no value in LDA"}}, "lowest_of_these": {"r²SCAN+rVV10": "monoclinic", "r²SCAN": "monoclinic", "PBEsol": "monoclinic", "LDA": "monoclinic", "HSE06": "monoclinic"}, "r²SCAN+rVV10_over_the_polar_phase_in_two_other_quasi_random_arrangements_searched_once_meV_per_formula_unit": [{"monoclinic": -34.9, "antipolar": -13.2, "tetragonal": 34.5, "Pbcn": 62.9}, {"monoclinic": -34.7, "antipolar": -4.2, "tetragonal": 26.0, "Pbcn": 68.0}], "changes": {"from": "Hf0.5Zr0.5O2, stress-free", "the monoclinic (P2₁/c) phase's energy over the polar phase's, in meV per formula unit": {"r²SCAN+rVV10": 7.1, "r²SCAN": 7.4, "PBEsol": 8.3, "LDA": 9.2, "HSE06": 6.5, "methods_agree_on_the_sign": "yes"}, "the antipolar orthorhombic (Pbca) phase's energy over the polar phase's, in meV per formula unit": {"r²SCAN+rVV10": 13.8, "r²SCAN": 16.0, "PBEsol": 13.0, "LDA": 12.5, "HSE06": 17.3, "methods_agree_on_the_sign": "yes"}, "the tetragonal (P4₂/nmc) phase's energy over the polar phase's, in meV per formula unit": {"r²SCAN+rVV10": -24.7, "r²SCAN": -26.5, "PBEsol": -21.5, "LDA": -17.1, "HSE06": -23.8, "methods_agree_on_the_sign": "yes"}, "the non-polar orthorhombic (Pbcn) phase's energy over the polar phase's, in meV per formula unit": {"r²SCAN+rVV10": -17.0, "r²SCAN": -12.1, "PBEsol": -14.0, "HSE06": -7.3, "methods_agree_on_the_sign": "yes among these, but there is no value in LDA"}, "the polar phase's gap, in eV": {"r²SCAN+rVV10": -0.02, "r²SCAN": 0.0, "PBEsol": -0.02, "LDA": -0.04, "HSE06": -0.01, "methods_agree_on_the_sign": "too close to tell"}, "the polar phase's last filled and first empty levels, in eV": {"HSE06": [-0.02, -0.03]}}, "phases": {"polar orthorhombic (Pca2₁)": {"search": "PET-MAD relaxed 171 starts, of which 171 kept this phase, and r²SCAN+rVV10 refined 18.", "r²SCAN+rVV10": {"a_b_c_A": [5.262, 5.028, 5.056], "volume_per_cation_site_A3": 33.44, "by_element": {"Ga": {"coordination": 4.7, "bond_A": 1.971, "bader_charge_e": 2.01}, "Hf": {"coordination": 6.6, "bond_A": 2.128, "bader_charge_e": 2.73}, "Zr": {"coordination": 6.7, "bond_A": 2.139, "bader_charge_e": 2.69}, "O": {"coordination": 3.3, "bond_A": 2.122, "bader_charge_e": -1.35}, "F": {"coordination": 2.7, "bond_A": 2.183, "bader_charge_e": -0.8}}, "mean_anion_shifts_from_fluorite_A": {"tetragonal_along_a": 0.37, "polar_along_c": 0.257, "antipolar_along_c": 0.262}, "rms_shift_from_the_pure_phase_A": 0.1}, "r²SCAN": {"a_b_c_A": [5.283, 5.04, 5.07]}, "PBEsol": {"a_b_c_A": [5.254, 5.024, 5.05]}, "LDA": {"a_b_c_A": [5.204, 4.986, 5.008]}, "gap_eV": {"r²SCAN+rVV10": 4.56, "r²SCAN": 4.58, "PBEsol": 4.01, "LDA": 4.01, "HSE06": 5.71}, "lowest_sites_found": [{"what": "F", "bonded_sites": ["Ga", "Zr", "Zr"], "nearest_dopant_A": 2.1}, {"what": "F", "bonded_sites": ["Ga", "Zr", "Zr"], "nearest_dopant_A": 2.1}]}, "monoclinic (P2₁/c)": {"search": "PET-MAD relaxed 171 starts, of which 171 kept this phase, and r²SCAN+rVV10 refined 18.", "r²SCAN+rVV10": {"a_b_c_A": [5.307, 5.112, 5.169], "angles_deg": [90.0, 90.0, 99.1], "volume_per_cation_site_A3": 34.62, "by_element": {"Ga": {"coordination": 5.5, "bond_A": 1.996, "bader_charge_e": 2.03}, "Hf": {"coordination": 6.7, "bond_A": 2.123, "bader_charge_e": 2.72}, "Zr": {"coordination": 6.6, "bond_A": 2.135, "bader_charge_e": 2.69}, "O": {"coordination": 3.4, "bond_A": 2.12, "bader_charge_e": -1.35}, "F": {"coordination": 3.0, "bond_A": 2.225, "bader_charge_e": -0.8}}}, "r²SCAN": {"a_b_c_A": [5.334, 5.132, 5.168], "angles_deg": [90.0, 90.0, 99.2]}, "PBEsol": {"a_b_c_A": [5.301, 5.111, 5.166], "angles_deg": [90.0, 90.0, 99.4]}, "LDA": {"a_b_c_A": [5.247, 5.067, 5.132], "angles_deg": [90.0, 90.0, 99.4]}, "gap_eV": {"r²SCAN+rVV10": 4.26, "r²SCAN": 4.3, "PBEsol": 3.67, "LDA": 3.65, "HSE06": 5.36}, "last_filled_and_first_empty_levels'_shifts_from_the_polar_phase_eV": {"HSE06": [0.04, -0.31]}, "lowest_sites_found": [{"what": "F", "bonded_sites": ["Ga", "Hf", "Zr"], "nearest_dopant_A": 2.0}, {"what": "F", "bonded_sites": ["Ga", "Hf", "Zr"], "nearest_dopant_A": 2.0}]}, "antipolar orthorhombic (Pbca)": {"search": "PET-MAD relaxed 171 starts, of which 171 kept this phase, and r²SCAN+rVV10 refined 18.", "r²SCAN+rVV10": {"a_b_c_A": [5.226, 4.998, 5.063], "volume_per_cation_site_A3": 33.06, "by_element": {"Ga": {"coordination": 5.5, "bond_A": 2.02, "bader_charge_e": 2.02}, "Hf": {"coordination": 6.8, "bond_A": 2.135, "bader_charge_e": 2.73}, "Zr": {"coordination": 6.8, "bond_A": 2.143, "bader_charge_e": 2.69}, "O": {"coordination": 3.4, "bond_A": 2.129, "bader_charge_e": -1.35}, "F": {"coordination": 2.5, "bond_A": 2.185, "bader_charge_e": -0.8}}}, "r²SCAN": {"a_b_c_A": [5.237, 5.012, 5.078]}, "PBEsol": {"a_b_c_A": [5.222, 4.993, 5.058]}, "LDA": {"a_b_c_A": [5.181, 4.954, 5.014]}, "gap_eV": {"r²SCAN+rVV10": 4.29, "r²SCAN": 4.28, "PBEsol": 3.76, "LDA": 3.76, "HSE06": 5.45}, "last_filled_and_first_empty_levels'_shifts_from_the_polar_phase_eV": {"HSE06": [0.04, -0.22]}, "lowest_sites_found": [{"what": "F", "bonded_sites": ["Ga", "Zr", "Zr"], "nearest_dopant_A": 2.1}, {"what": "F", "bonded_sites": ["Ga", "Zr", "Zr"], "nearest_dopant_A": 2.2}]}, "tetragonal (P4₂/nmc)": {"search": "PET-MAD relaxed 171 starts, of which 171 kept this phase, and r²SCAN+rVV10 refined 18.", "r²SCAN+rVV10": {"a_b_c_A": [5.205, 5.065, 5.061], "volume_per_cation_site_A3": 33.35, "by_element": {"Ga": {"coordination": 4.4, "bond_A": 1.896, "bader_charge_e": 2.01}, "Hf": {"coordination": 6.4, "bond_A": 2.124, "bader_charge_e": 2.73}, "Zr": {"coordination": 6.6, "bond_A": 2.144, "bader_charge_e": 2.7}, "O": {"coordination": 3.2, "bond_A": 2.116, "bader_charge_e": -1.35}, "F": {"coordination": 2.5, "bond_A": 2.181, "bader_charge_e": -0.81}}, "rms_shift_from_the_pure_phase_A": 0.2, "share_of_Hf_and_Zr_with_eight_bonds_of_those_that_vacancies_allow": 0.83}, "r²SCAN": {"a_b_c_A": [5.226, 5.079, 5.075]}, "PBEsol": {"a_b_c_A": [5.19, 5.063, 5.061]}, "LDA": {"a_b_c_A": [5.128, 5.018, 5.017]}, "gap_eV": {"r²SCAN+rVV10": 4.74, "r²SCAN": 4.74, "PBEsol": 4.17, "LDA": 4.19, "HSE06": 5.9}, "last_filled_and_first_empty_levels'_shifts_from_the_polar_phase_eV": {"HSE06": [-0.12, 0.07]}, "lowest_sites_found": [{"what": "F", "bonded_sites": ["Hf", "Zr", "Zr", "Zr"], "nearest_dopant_A": 4.0}, {"what": "F", "bonded_sites": ["Ga", "Hf", "Hf", "Zr"], "nearest_dopant_A": 2.1}]}, "non-polar orthorhombic (Pbcn)": {"search": "PET-MAD relaxed 171 starts, of which 171 kept this phase, and r²SCAN+rVV10 refined 18.", "r²SCAN+rVV10": {"a_b_c_A": [5.663, 4.939, 5.181], "volume_per_cation_site_A3": 36.23, "by_element": {"Ga": {"coordination": 5.7, "bond_A": 1.985, "bader_charge_e": 2.05}, "Hf": {"coordination": 5.8, "bond_A": 2.076, "bader_charge_e": 2.74}, "Zr": {"coordination": 5.7, "bond_A": 2.094, "bader_charge_e": 2.7}, "O": {"coordination": 2.9, "bond_A": 2.075, "bader_charge_e": -1.36}, "F": {"coordination": 2.9, "bond_A": 2.219, "bader_charge_e": -0.81}}}, "r²SCAN": {"a_b_c_A": [5.713, 4.931, 5.208]}, "PBEsol": {"a_b_c_A": [5.677, 4.931, 5.181]}, "gap_eV": {"r²SCAN+rVV10": 4.96, "r²SCAN": 4.91, "PBEsol": 4.34, "HSE06": 6.1}, "last_filled_and_first_empty_levels'_shifts_from_the_polar_phase_eV": {"HSE06": [-0.31, 0.08]}, "lowest_sites_found": [{"what": "F", "bonded_sites": ["Ga", "Hf", "Hf"], "nearest_dopant_A": 2.0}, {"what": "F", "bonded_sites": ["Ga", "Hf", "Zr"], "nearest_dopant_A": 2.0}]}}, "r²SCAN+rVV10_structure_of_the_polar_phase": {"cell_A": [[10.524, 0.0, 0.0], [0.0, 10.056, 0.0], [0.0, 0.0, 10.111]], "fractional_positions": {"Ga": "0.0092 0.0043 0.0099; 0.2422 0.5041 0.2668", "Hf": "0.0154 0.0079 0.5015; 0.9822 0.2374 0.7549; 0.0147 0.5081 0.5000; 0.9906 0.7418 0.2519; 0.2640 0.2447 0.4976; 0.2644 0.7393 0.4956; 0.4820 0.2474 0.2501; 0.4817 0.2449 0.7499; 0.5215 0.5087 0.9966; 0.5157 0.5093 0.4978; 0.4888 0.7411 0.2496; 0.7313 0.0114 0.7485; 0.7627 0.2415 0.9976; 0.7659 0.2426 0.4991; 0.7705 0.7485 0.0006", "Zr": "0.9795 0.2276 0.2497; 0.0159 0.5124 0.9938; 0.9841 0.7477 0.7503; 0.2343 0.0078 0.2488; 0.2347 0.0126 0.7452; 0.2621 0.2452 0.0057; 0.2330 0.5083 0.7463; 0.2725 0.7257 0.0100; 0.5115 0.0087 0.9982; 0.5139 0.0102 0.4974; 0.4830 0.7429 0.7476; 0.7323 0.0072 0.2449; 0.7387 0.5066 0.2493; 0.7355 0.5103 0.7470; 0.7659 0.7433 0.4979", "O": "0.1336 0.1472 0.1318; 0.1133 0.1422 0.3795; 0.1339 0.1492 0.6282; 0.1003 0.1205 0.8831; 0.1794 0.4097 0.4223; 0.0645 0.4086 0.6775; 0.1783 0.4042 0.9230; 0.1515 0.6167 0.1356; 0.1140 0.6473 0.3806; 0.1338 0.6452 0.6264; 0.1181 0.6487 0.8797; 0.0735 0.9012 0.1626; 0.1813 0.9084 0.4261; 0.0682 0.9113 0.6758; 0.3842 0.1118 0.1268; 0.3634 0.1090 0.3751; 0.3825 0.1084 0.6250; 0.3569 0.1097 0.8762; 0.3135 0.3527 0.1823; 0.4319 0.3413 0.4303; 0.3159 0.3422 0.6753; 0.4327 0.3420 0.9290; 0.4045 0.6170 0.1165; 0.3640 0.6037 0.3661; 0.3829 0.6074 0.6193; 0.3675 0.6011 0.8726; 0.3209 0.8424 0.1773; 0.4317 0.8391 0.4275; 0.3141 0.8422 0.6752; 0.4294 0.8421 0.9248; 0.6334 0.1460 0.1232; 0.6144 0.1470 0.3727; 0.6331 0.1475 0.6238; 0.6066 0.1434 0.8734; 0.5697 0.4098 0.1770; 0.6816 0.4099 0.4297; 0.5649 0.4119 0.6788; 0.6851 0.4097 0.9254; 0.6465 0.6428 0.1238; 0.6159 0.6435 0.3736; 0.6335 0.6448 0.6223; 0.6175 0.6475 0.8741; 0.5677 0.9087 0.1759; 0.6811 0.9109 0.4271; 0.5648 0.9116 0.6779; 0.6829 0.9118 0.9289; 0.8852 0.0986 0.1149; 0.8646 0.1049 0.3715; 0.8842 0.1066 0.6212; 0.8492 0.1211 0.8644; 0.8200 0.3372 0.1765; 0.9304 0.3423 0.4233; 0.8178 0.3423 0.6748; 0.9331 0.3437 0.9290; 0.8962 0.6078 0.1262; 0.8674 0.6069 0.3751; 0.8847 0.6090 0.6248; 0.8676 0.6124 0.8760; 0.8195 0.8385 0.1816; 0.9333 0.8439 0.4254; 0.8167 0.8440 0.6775; 0.9366 0.8534 0.9283", "F": "0.0609 0.3992 0.1737; 0.1913 0.8979 0.9238"}}, "notes_on_the_results": {"doubts": ["In LDA, the Pbcn phase relaxed to a structure nearer to the tetragonal phase. It ended 0.16 Å rms from the pure tetragonal phase, with 0 atoms over 0.7 Å from its sites, and 7% of the way to the monoclinic phase."]}, "run_times": ["one phase's search with PET-MAD, and its r²SCAN+rVV10 relaxations in our DFT code, 20 runs (96 atoms): 606 to 3,613 s each on 8 vCPUs (AMD EPYC, Intel Xeon).", "tighter r²SCAN+rVV10 relaxations of the phases in our DFT code, 15 runs (96 atoms): 41 to 225 s each on 8 vCPUs (AMD EPYC, Intel Xeon).", "r²SCAN+rVV10 single points in our DFT code, with a search for lower electronic states and Bader charges (96 atoms): 2,521 s on 8 vCPUs (Intel Xeon).", "the phases, bands and saddle relaxed again in r²SCAN, in our DFT code, with steps from PET-MAD (96 atoms): 4,455 s on 8 vCPUs (Intel Xeon).", "tighter r²SCAN relaxations of the phases in our DFT code (96 atoms): 270 s on 8 vCPUs (Intel Xeon).", "r²SCAN single points in our DFT code, with a search for lower electronic states (96 atoms): 1,440 s on 8 vCPUs (Intel Xeon).", "the phases, bands and saddle relaxed again in PBEsol, in our DFT code, with steps from PET-MAD (96 atoms): 3,426 s on 8 vCPUs (Intel Xeon).", "tighter PBEsol relaxations of the phases in our DFT code (96 atoms): 865 s on 8 vCPUs (Intel Xeon).", "PBEsol single points in our DFT code, with a search for lower electronic states (96 atoms): 184 s on 8 vCPUs (AMD EPYC 9755).", "the phases, bands and saddle relaxed again in LDA, in our DFT code, with steps from PET-MAD (96 atoms): 3,141 s on 8 vCPUs (Intel Xeon).", "tighter LDA relaxations of the phases in our DFT code (96 atoms): 176 s on 8 vCPUs (Intel Xeon).", "LDA single points in our DFT code, with a search for lower electronic states (96 atoms): 293 s on 8 vCPUs (Intel Xeon).", "HSE06 single points in our DFT code, with a search for lower electronic states, 2 runs (96 atoms): 76 to 90 s each on one H100.", "r²SCAN+rVV10 single points in our DFT code, with a search for lower electronic states, 3 runs (96 atoms): 254 to 723 s each on 8 vCPUs (AMD EPYC, Intel Xeon)."]}